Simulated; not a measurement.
{"formula": "GdIr2", "space_group": "Fd-3m", "property": "surface energy and work function", "of": {"face": "(1 0 0)", "terminations": ["Gd, with 2 Ir at 0.95 Å beneath it as cut", "2 Ir, with Gd at 0.95 Å beneath it as cut"]}, "method": {"name": "r²SCAN on a slab", "program": "dft", "known_error": "In our r²SCAN tests on four faces of Fe and Ni, work functions were 0.25 to 1.0 eV too low, and Fe's mean surface energy matched measurement; other magnets' are untested."}, "notes": ["The slab was started in the crystal's magnetic order, and no other was tried at the face.", "The surface stress is rough: in our test on one face of a metal, it went from 0.8 to 1.9 N/m with the mesh and the thickness.", "The moments are sizes, for each element's outermost atoms, however deep those lie. Each is within a sphere whose radius is about 0.4 of its atom's shortest bond, so a change in that bond at the face changes the value by that alone.", "The cut breaks 34.9 Gd–Ir (3.14 Å), 14.0 Ir–Ir (2.67 Å) and 7.0 Gd–Gd (3.28 Å) bonds per nm², for the two new faces together.", "The slab's two sides differ, so its energy and stress are their means, and any pair of numbers is in the order of the terminations.", "The slab is bare and stoichiometric. A learned potential (PET-OMat, with Tb for Gd) chose its cut and starting positions, from which r²SCAN relaxed it, with its middle held. A reconstruction may have been missed, and no other thickness was tried.", "The values leave out spin–orbit coupling.", "The remaining notes are on the crystal's structure and ground state.", "r²SCAN can choose the wrong magnetic order in a metal."], "caution": "The crystal's structure or ground state is in some doubt; see the notes after the results.", "values": {"mean_surface_energy_J_per_m2": 2.16, "work_function_eV": [3.13, 4.65], "mean_tensile_surface_stress_averaged_over_directions_N_per_m": 2.4, "outer_atoms_move_out_from_slab_middle_A": [{"Gd": -0.13}, {"Ir": -0.22}], "moment_within_spheres_of_topmost_atoms_μB": [{"Gd": 7.16}, {"Gd": 7.07}], "their_moment_within_spheres_in_the_crystal_μB": [{"Gd": 7.11}, {"Gd": 7.11}]}, "structure": {"origin_choice": 2, "cell": {"a": 7.565}, "sites": [["Gd", "8a", 0.125, 0.125, 0.125], ["Ir", "16d", 0.5, 0.5, 0.5]], "relaxed_in": "r²SCAN", "starting_structure": "a measured one from the Crystallography Open Database", "slab": {"atoms": 18, "thickness_A": 11.3, "surface_cell": {"a": 5.35, "b": 5.35, "gamma": 90.0}}}, "ground_state": {"method": "r²SCAN", "program": "dft", "energy_above_hull_meV_per_atom": 0, "magnetic_order": "ferromagnetic"}, "notes_on_the_results": {"notes": ["Another cut of this face gives 2.09 J/m².", "Another cut of this face gives 2.06 J/m².", "The remaining notes are on the crystal's structure and ground state.", "Spin–orbit coupling takes the ground state's density of states at the Fermi level from 0.45 to 0.67 per eV per atom. So large a change may come from a sharp peak, and is then unreliable."]}, "run_times": {"this_property": ["The learned potential PET-OMat, first guess at the structure, which DFT may not use (6 atoms): 7 s on 4 vCPUs (Intel Xeon).", "The learned potential PET-OMat, screening and relaxations of candidate slabs, 4 runs (at most 96 atoms): from 29 s (1 face) to 92 s (7 faces) on 16 vCPUs, summing to 3.4 min.", "r²SCAN relaxation in a fixed cell, 8 runs (spin-polarised, cell with vacuum): from 64 s (18 atoms, 49 k-points, 6 steps) to 7.1 min (36 atoms, 25 k-points, 6 steps) on 16 vCPUs, summing to 22 min.", "r²SCAN single point, 11 runs (spin-polarised): from 46 s (18 atoms, 121 k-points, cell with vacuum) to 5.4 min (36 atoms, 66 k-points, cell with vacuum) on 16 vCPUs, summing to 35 min.", "r²SCAN single point, 3 runs (6 atoms, spin-polarised): from 2.3 min (1,815 k-points) to 4.6 min (2,200 k-points) on 4 vCPUs (Intel Xeon), summing to 9.6 min.", "Together these used 17 vCPU-hours.", "These runs were for 8 cuts of its faces together."]}}